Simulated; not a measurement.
{"formula": "SrMnSbO6", "space_group": "P312", "property": "orbital make-up of the electronic states", "method": {"name": "r²SCAN+U (U = 1.7 eV on Mn), with Löwdin's projections of the states", "program": "our DFT code", "known_error": "In our tests on eleven compounds of Cr to Ni, VASP's U, which acts on other orbitals than our DFT code's, gave the d states 1 to 9 points more of the valence edge, in one made the lowest empty state another band's, and moved the d states' centre up by up to 0.4 eV and the anion's p down by up to 0.6 in the five where those were compared, while another choice of orbitals often changes a share by 10 to 60% of itself."}, "notes": ["Our DFT code projects the states on free atoms' orbitals, made orthogonal by Löwdin's method, and our own script averages over energy, so counts and shares are approximate.", "A shell's centre is the mean energy of the middle 80% of its filled states, over all its element's atoms, and its marks are the means around their 10% and 90% points. Its count includes its share of the bonds, so a formally empty shell has one too.", "What a shell has below the lowest energy that is counted, as in the 2s bands of N, O and F, is left out, so its count can be short.", "Energies are from the Fermi level, and states are counted down to −12 eV, or −17 for Sb 5s. A shell may have gaps between its marks, so its centre is a mean and needn't be a level. Weight in a distant band can pull a mark far out, and the centre too.", "The U lowers the filled states of the shell that it acts on and raises the empty ones, so these figures depend on its size.", "Densities of states are of both spins, and are converged to about 5%, except beside narrow peaks and in dips. Those at the Fermi level are averaged over about 0.1 eV, so beside a steep edge they take in its tail.", "The rest of the states lies in shells that aren't named, such as most elements' outer s, or in no orbital, as between the atoms. Most metals' empty p shells aren't projected on, so their neighbours' counts and shares take in part of that weight.", "The empty d shell of Sr is projected on for the shares, and not for the counts.", "The d shell of Sr is wide enough to take in part of the neighbours' states, so its weight at the Fermi level can be too high.", "These states are calculated without spin–orbit coupling, which would split Sb 5p.", "The remaining notes are on the crystal's structure and ground state.", "r²SCAN+U can choose the wrong magnetic order, or give one to a crystal that really has none."], "caution": "The crystal's structure or ground state is in some doubt; see the notes after the results.", "structure": {"cell": {"a": 5.119, "c": 5.425}, "sites": [["Sr", "1a", 0, 0, 0], ["Mn", "1d", "1/3", "2/3", 0.5], ["Sb", "1f", "2/3", "1/3", 0.5], ["O", "6l", 0.0135, 0.3863, 0.2999]], "relaxed_in": "r²SCAN+U (U = 1.7 eV on Mn)", "starting_structure": "a calculated one from the Alexandria database"}, "values": {"filled_shells": {"Mn 3d": {"electrons_per_atom": 4.7, "centre_eV": -3.66, "lower_mark_eV": -5.2, "upper_mark_eV": -1.1}, "Sb 5s": {"electrons_per_atom": 0.7, "centre_eV": -7.33, "lower_mark_eV": -7.6, "upper_mark_eV": -5.3}, "Sb 5p": {"electrons_per_atom": 1.0, "centre_eV": -4.16, "lower_mark_eV": -5.1, "upper_mark_eV": -2.0}, "O 2p": {"electrons_per_atom": 5.0, "centre_eV": -2.12, "lower_mark_eV": -4.8, "upper_mark_eV": -0.5}}, "states_at_the_fermi_level_per_eV_per_atom": 0.51, "mean_states_per_eV_per_atom_in_ranges_from_the_fermi_level": {"−1.5 to 0 eV": 1.06, "−0.3 to 0 eV": 0.57, "0 to 0.3 eV": 0.37, "0 to 1.5 eV": 0.074}, "shares_at_the_fermi_level_percent": {"O 2p": 84, "Mn 3d": 13, "Sr 4d": 1, "the rest": 2}, "states_at_the_fermi_level_per_eV_per_atom_of_its_element": {"Sr 4d": 0.034, "Mn 3d": 0.61, "Sb 5s": 0.0, "Sb 5p": 0.014, "O 2p": 0.64}}, "ground_state": {"method": "r²SCAN+U", "program": "our DFT code", "energy_above_hull_meV_per_atom": 128, "magnetic_order": "ferromagnetic"}, "notes_on_the_results": {"notes": ["Within 1.5 eV of the Fermi level the density of states, per eV and atom and averaged over about 0.1 eV, is highest (1.62) at −0.65 eV. It stays above half of that from −1.43 to −0.33 eV. Within 1.5 eV of the Fermi level it is lowest (0.000) at the upper end of that range.", "The remaining notes are on the crystal's structure and ground state.", "The Mn ions lie on a symmetry axis and, by a rough count from the net moment, may have their d level partly filled. Uniform strains that split it led to no clearly lower state, but no run started from a Jahn–Teller distortion that alternates from ion to ion. So r²SCAN+U could have missed a gap that needs such a distortion, or an order of the orbitals or charges.", "The electrons with a U may settle in several states, and this is the lowest that a search found in this cell.", "The crystal comes out as a metal with its U, which suits insulators: a U favours moments, and an order of charges or orbitals that would open a gap can be missed."]}, "run_times": {"this_property": ["Our DFT code, r²SCAN+U single point with density of states, 2 runs (9 atoms, 448 k-points, 2,700-point k-mesh for the density of states, spin-polarised): 46 to 47 s each on 16 vCPUs (AMD EPYC).", "Of these, the runs added for the analysis of the shells (methods run: r²SCAN+U) used 13 vCPU-minutes.", "Of these, the runs added for the analysis of the Fermi level (methods run: r²SCAN+U) used 12 vCPU-minutes.", "A calculation may also rest on runs that weren't added for it."]}}